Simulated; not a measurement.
{"material": "amorphous SiO₂/largely crystalline HfO₂ with an oxide layer of 75% V and 25% Tc", "family": "dipole layers between amorphous silica and largely crystalline hafnia", "design": {"dopant": "Tc", "codopant": "V", "share": 75}, "added_cations_1e14_per_cm2": {"Tc": 1.81, "V": 5.44}, "method": "Learned potentials made this structure. NEP89 quenched the two films, and PET-MAD relaxed them, and then, with every mass set to 25 u, melted the middle of the stack at 5000 K, held it at 3200 K for 4.5 ps, cooled it to 1400 K in 9 ps and then to 100 K, and relaxed it. r²SCAN at 500 eV (PAW, Γ point, dipole correction) then relaxed it for up to 12 steps, towards 0.12 eV/Å. Atoms tagged 0 stayed where the potentials put them, and those tagged 2 moved as one body. The undoped stacks' and crystalline oxides' values were calculated beforehand in the DFT code, with the same PAW files. A threshold shift is the vacuum step of a blank, which is the same stack with a layer of HfO₂, less this stack's. In trials with Tc alone, no chain of bonds joined the silica to the hafnia in 8 of 11 cells. The shift of such a cell is that of two separate faces with the oxide between them, and not of a bonded gate stack.", "check_against_measurements": "This method missed its check: for six elements, differences between mean shifts were 0.32 V off, where 0.25 was allowed and predicting no change gives 0.44. That supports a large change's direction, and not its size. The other quantities are unchecked. No measured shift was compared for Tc. No measured shift was compared for V.", "limits": "There is no silicon channel, gate metal or fixed charge, and the layer was put at the interface by hand. The potentials have no explicit long-range electrostatics. PET-MAD's energies favour large dipoles more than r²SCAN's do, so it probably exaggerates differences between layers. The slab's free faces can set its gap. The melt's height is fixed by an assumed volume for each oxide, which the added thickness mostly repeats.", "note": "This is one small glass. Its step scatters from glass to glass by 0.6 to 1.2 V, depending on the layer, so only the mean of many is a prediction. A state's shares are as the DFT code divides it among the atoms, and another division would give other shares.", "zero_of_the_shifts": "The blank only adds HfO₂ to HfO₂, which should shift nothing, yet its vacuum step lies 0.26 ± 0.05 V from that of the stack with no layer, for an unknown cause. So the zero of these shifts is unsure by about that much, and those from the blank were mostly more negative than the measured ones. This layer's mean shift is negative from the blank and positive from the stack with no layer, so the calculation doesn't show which way it moves a threshold.", "r2SCAN": {"vacuum_step_hafnia_less_silica_eV": -1.074, "slab_gap_eV": 1.204, "highest_filled_state_shares": {"O": 0.95, "Si": 0.0, "Hf": 0.04, "Tc": 0.0, "V": 0.0}, "lowest_empty_state_shares": {"O": 0.47, "Si": 0.0, "Hf": 0.03, "Tc": 0.48, "V": 0.02}, "threshold_shift_V": 0.067, "largest_force_left_eV_per_angstrom": 0.375, "dopants": {"Tc": {"effective_coordination_number": 4.52, "oxygen_bond_angstrom": 1.78, "share_of_its_oxygens_on_Si": 0.0, "share_of_its_oxygens_on_Hf": 0.8}, "V": {"effective_coordination_number": 3.86, "oxygen_bond_angstrom": 1.709, "share_of_its_oxygens_on_Si": 0.13, "share_of_its_oxygens_on_Hf": 0.7}}, "Si_O_Si_bridges": 46, "oxygens_on_one_Si": 4, "O_O_bonds": 0}, "structure_from_the_learned_potentials": {"cell_angstrom": [10.5, 10.5, 31.0], "elements": "O Si O Si O O O O O O Si O Si O O O O Si O Si O O O Si O O Si O O O O Si Si Si O O Si O Si O O O O O O O Si Si Si O Si O Si Si O Si O O O O Si O Si Si O O O O O O Si O O Hf O O Hf Hf Hf Hf O Hf O O Hf O Hf Hf Hf Hf O Hf O O O Hf O O Hf Hf O O O O O O O O O O O Hf Hf O O O O O Hf O Hf Hf O Hf Hf O O O Hf O O O O O O O Hf O O O O O O O O O O O Tc O O O O O O O O O O V V O O V V O V O O O V O O Tc", "tags": "011100111010010010100100011001100000111000110001110100000111101111111011211212222112122221111221122112222122121211212221211211122221121111121211111111111111111111111111111111", "positions_angstrom": [[3.092, 1.121, 7.782], [9.783, 8.613, 11.72], [5.272, 6.143, 10.018], [6.892, 9.202, 11.36], [2.183, 6.984, 5.991], [3.866, 6.94, 8.032], [1.749, 2.178, 9.803], [9.808, 8.188, 10.138], [9.773, 4.237, 18.7], [9.058, 6.115, 8.7], [2.734, 9.217, 10.776], [5.565, 9.463, 7.624], [1.804, 0.98, 8.748], [0.178, 5.926, 10.681], [3.583, 2.873, 5.968], [0.832, 9.074, 6.629], [9.471, 1.301, 10.146], [8.568, 6.41, 7.19], [2.072, 10.104, 9.602], [7.041, 9.083, 8.185], [3.903, 4.361, 8.265], [1.663, 6.063, 13.013], [1.005, 6.893, 8.303], [4.42, 4.039, 6.751], [9.868, 6.897, 6.3], [6.154, 7.891, 11.92], [6.98, 1.558, 11.979], [9.535, 0.22, 5.621], [8.294, 2.97, 8.251], [0.641, 1.803, 12.236], [2.967, 10.039, 12.148], [8.001, 0.454, 6.154], [0.483, 0.132, 6.356], [3.167, 1.306, 6.177], [6.786, 10.088, 5.416], [8.024, 4.979, 6.567], [2.411, 6.478, 11.651], [9.79, 5.014, 12.96], [10.29, 4.586, 11.485], [7.524, 7.674, 7.432], [7.779, 2.079, 5.976], [0.487, 0.898, 7.803], [7.029, 9.025, 9.763], [1.297, 4.02, 11.536], [7.997, 10.326, 7.683], [5.934, 3.531, 6.958], [3.774, 6.914, 6.387], [8.506, 2.583, 9.807], [1.807, 2.527, 11.381], [1.804, 7.933, 11.15], [7.532, 3.424, 6.899], [4.17, 8.557, 10.357], [3.947, 5.738, 9.138], [5.308, 9.598, 6.027], [4.627, 8.132, 5.675], [0.841, 7.464, 6.779], [4.285, 0.281, 5.609], [7.077, 2.275, 10.51], [6.231, 0.12, 11.768], [0.066, 10.01, 11.808], [9.875, 0.96, 11.713], [4.343, 5.45, 5.923], [10.31, 6.826, 9.43], [4.912, 7.299, 11.124], [9.199, 3.794, 10.633], [9.87, 3.596, 16.3], [3.917, 3.715, 14.21], [2.748, 5.702, 10.224], [8.301, 9.12, 12.064], [1.712, 0.873, 5.544], [0.162, 6.262, 13.603], [3.962, 1.046, 14.362], [3.748, 3.124, 23.577], [3.443, 8.35, 16.716], [9.745, 1.522, 18.197], [8.948, 8.37, 25.532], [3.695, 4.682, 17.595], [10.245, 3.119, 25.16], [2.334, 8.371, 24.059], [4.997, 3.119, 25.161], [6.468, 10.119, 23.77], [0.774, 0.99, 19.536], [0.153, 6.295, 15.196], [8.997, 6.618, 23.574], [9.041, 9.835, 21.258], [8.948, 1.372, 25.532], [10.245, 6.618, 25.159], [10.246, 10.118, 25.161], [7.582, 1.369, 24.056], [1.194, 4.904, 19.741], [10.265, 8.115, 21.26], [3.834, 3.1, 21.275], [8.17, 5.795, 16.852], [8.997, 10.118, 23.574], [3.699, 8.372, 25.535], [10.262, 5.554, 16.988], [10.214, 5.004, 21.321], [3.698, 4.876, 25.536], [2.332, 4.872, 24.06], [3.599, 6.491, 21.481], [1.471, 10.405, 14.458], [0.889, 4.87, 25.582], [3.698, 1.372, 25.534], [8.948, 4.871, 25.532], [1.22, 6.621, 23.771], [5.656, 4.81, 15.992], [8.998, 3.12, 23.573], [6.142, 8.368, 25.58], [7.391, 3.172, 17.378], [6.47, 3.119, 23.771], [7.612, 8.33, 19.12], [4.996, 10.118, 25.161], [0.94, 8.267, 19.386], [7.802, 8.31, 21.94], [6.141, 1.369, 25.582], [6.686, 10.454, 17.667], [1.219, 3.12, 23.772], [1.22, 10.121, 23.772], [7.583, 4.869, 24.056], [2.672, 1.465, 21.961], [2.332, 1.371, 24.06], [8.955, 6.601, 21.452], [5.344, 6.69, 20.397], [7.582, 8.37, 24.057], [3.647, 10.298, 21.313], [2.479, 4.788, 21.916], [3.703, 1.535, 19.646], [3.748, 10.121, 23.576], [4.996, 6.619, 25.16], [6.468, 6.619, 23.769], [3.748, 6.622, 23.576], [2.066, 9.965, 20.071], [1.798, 1.346, 17.785], [0.89, 8.37, 25.584], [10.049, 9.819, 19.457], [5.31, 1.357, 21.542], [9.599, 2.988, 21.483], [5.06, 9.478, 19.984], [7.545, 4.962, 21.951], [0.89, 1.369, 25.584], [3.067, 8.404, 21.959], [6.141, 4.868, 25.582], [0.849, 2.927, 20.295], [4.001, 10.32, 17.38], [3.51, 8.765, 14.779], [5.014, 4.851, 21.851], [6.075, 2.462, 12.96], [8.51, 1.334, 12.533], [6.226, 9.181, 18.65], [8.161, 2.844, 20.125], [4.027, 2.742, 17.107], [1.725, 8.519, 17.599], [3.309, 2.361, 11.93], [10.446, 6.595, 18.785], [7.752, 5.906, 19.831], [5.388, 8.063, 17.602], [7.371, 0.19, 20.091], [3.268, 4.3, 19.594], [1.613, 4.79, 17.7], [3.467, 1.342, 17.93], [6.787, 4.814, 17.131], [10.11, 7.619, 12.927], [7.929, 1.474, 22.071], [6.875, 1.679, 20.734], [4.331, 2.446, 13.385], [5.778, 3.313, 20.22], [9.152, 2.999, 17.702], [5.65, 5.106, 18.504], [2.186, 6.744, 20.064], [10.243, 1.02, 21.399], [2.927, 10.147, 13.922], [3.913, 6.71, 12.232], [3.529, 6.418, 16.74], [6.28, 5.119, 20.431]]}, "structure_after_r2SCAN": {"cell_angstrom": [10.5, 10.5, 31.0], "elements": "O Si O Si O O O O O O Si O Si O O O O Si O Si O O O Si O O Si O O O O Si Si Si O O Si O Si O O O O O O O Si Si Si O Si O Si Si O Si O O O O Si O Si Si O O O O O O Si O O Hf O O Hf Hf Hf Hf O Hf O O Hf O Hf Hf Hf Hf O Hf O O O Hf O O Hf Hf O O O O O O O O O O O Hf Hf O O O O O Hf O Hf Hf O Hf Hf O O O Hf O O O O O O O Hf O O O O O O O O O O O Tc O O O O O O O O O O V V O O V V O V O O O V O O Tc", "tags": "011100111010010010100100011001100000111000110001110100000111101111111011211212222112122221111221122112222122121211212221211211122221121111121211111111111111111111111111111111", "positions_angstrom": [[3.092, 1.121, 7.782], [9.839, 8.686, 11.66], [5.288, 6.127, 9.997], [6.935, 9.178, 11.365], [2.183, 6.984, 5.991], [3.866, 6.94, 8.032], [1.866, 2.022, 9.956], [9.843, 8.285, 10.066], [10.563, 3.705, 18.24], [9.058, 6.115, 8.7], [2.782, 9.231, 10.672], [5.565, 9.463, 7.624], [1.804, 0.98, 8.748], [0.102, 6.04, 10.703], [3.583, 2.873, 5.968], [0.832, 9.074, 6.629], [9.53, 1.562, 10.231], [8.568, 6.41, 7.19], [2.082, 10.014, 9.46], [7.041, 9.083, 8.185], [3.903, 4.361, 8.265], [1.703, 5.951, 12.881], [1.005, 6.893, 8.303], [4.42, 4.039, 6.751], [9.868, 6.897, 6.3], [6.207, 7.858, 11.912], [6.914, 1.537, 11.99], [9.535, 0.22, 5.621], [8.294, 2.97, 8.251], [0.618, 1.842, 12.434], [2.956, 10.174, 11.988], [8.001, 0.454, 6.154], [0.483, 0.132, 6.356], [3.167, 1.306, 6.177], [6.786, 10.088, 5.416], [8.024, 4.979, 6.567], [2.462, 6.495, 11.592], [9.775, 5.13, 12.973], [10.118, 4.701, 11.446], [7.524, 7.674, 7.432], [7.779, 2.079, 5.976], [0.487, 0.898, 7.803], [7.05, 9.026, 9.766], [1.024, 3.964, 11.272], [7.997, 10.326, 7.683], [5.934, 3.531, 6.958], [3.774, 6.914, 6.387], [8.422, 2.706, 9.846], [1.714, 2.552, 11.477], [1.872, 7.957, 11.125], [7.532, 3.424, 6.899], [4.236, 8.562, 10.338], [3.947, 5.738, 9.138], [5.308, 9.598, 6.027], [4.627, 8.132, 5.675], [0.841, 7.464, 6.779], [4.285, 0.281, 5.609], [7.012, 2.24, 10.518], [6.235, 0.071, 11.8], [0.049, 10.118, 11.711], [9.858, 1.068, 11.772], [4.343, 5.45, 5.923], [10.292, 6.881, 9.403], [4.968, 7.294, 11.098], [8.882, 4.025, 10.683], [10.718, 3.349, 15.768], [3.972, 3.631, 14.682], [2.737, 5.668, 10.206], [8.344, 9.1, 12.065], [1.712, 0.873, 5.544], [0.26, 6.332, 13.523], [3.867, 1.01, 14.312], [4.546, 2.546, 22.988], [4.102, 7.86, 16.166], [10.58, 1.074, 17.592], [9.746, 7.792, 24.942], [4.36, 4.181, 16.863], [11.043, 2.541, 24.57], [3.132, 7.793, 23.469], [5.795, 2.541, 24.572], [7.267, 9.541, 23.18], [1.541, 0.466, 18.939], [0.465, 6.393, 15.097], [9.796, 6.04, 22.984], [9.802, 9.326, 20.714], [9.746, 0.794, 24.942], [11.043, 6.04, 24.57], [11.044, 9.54, 24.571], [8.38, 0.791, 23.466], [2.033, 4.359, 19.263], [11.118, 7.67, 20.852], [4.597, 2.538, 20.656], [8.856, 5.344, 16.511], [9.795, 9.54, 22.985], [4.497, 7.794, 24.946], [10.907, 5.269, 16.705], [11.06, 4.453, 20.87], [4.497, 4.298, 24.946], [3.131, 4.294, 23.47], [4.424, 5.936, 20.914], [1.502, 10.059, 14.352], [1.687, 4.292, 24.992], [4.497, 0.794, 24.945], [9.747, 4.293, 24.943], [2.018, 6.043, 23.181], [6.615, 4.226, 15.226], [9.797, 2.542, 22.984], [6.94, 7.79, 24.99], [8.245, 2.647, 16.885], [7.268, 2.541, 23.181], [8.371, 7.844, 18.5], [5.794, 9.54, 24.571], [1.772, 7.774, 19.032], [8.615, 7.735, 21.297], [6.939, 0.791, 24.993], [7.442, 9.859, 16.912], [2.018, 2.542, 23.183], [2.018, 9.543, 23.182], [8.381, 4.291, 23.467], [3.483, 0.909, 21.383], [3.13, 0.793, 23.471], [9.839, 6.085, 20.721], [6.126, 6.151, 19.773], [8.38, 7.792, 23.467], [4.484, 9.761, 20.743], [3.285, 4.217, 21.316], [4.568, 0.978, 19.124], [4.546, 9.543, 22.987], [5.794, 6.041, 24.57], [7.267, 6.041, 23.18], [4.546, 6.044, 22.986], [2.889, 9.473, 19.49], [2.649, 0.969, 17.269], [1.689, 7.792, 24.994], [10.836, 9.288, 18.915], [6.14, 0.953, 20.971], [10.625, 2.442, 21.044], [5.916, 9.017, 19.43], [8.258, 4.593, 21.321], [1.689, 0.791, 24.994], [3.894, 7.854, 21.344], [6.939, 4.29, 24.992], [1.754, 2.372, 19.752], [4.739, 9.752, 16.875], [3.744, 8.615, 14.346], [5.794, 4.262, 21.249], [5.942, 2.399, 12.971], [8.449, 1.361, 12.557], [6.984, 8.677, 18.008], [9.045, 2.376, 19.911], [5.043, 2.184, 16.696], [2.452, 7.809, 17.168], [3.162, 2.66, 12.216], [11.016, 6.128, 18.657], [8.508, 5.291, 19.16], [6.06, 7.538, 17.07], [8.175, -0.138, 19.251], [4.042, 3.729, 18.956], [2.325, 4.53, 17.211], [4.326, 0.827, 17.413], [7.529, 4.255, 16.539], [10.276, 7.721, 12.863], [8.647, 0.549, 21.484], [7.723, 1.169, 20.164], [4.269, 2.492, 13.568], [6.677, 2.857, 19.507], [10.006, 2.569, 17.092], [6.316, 4.598, 17.791], [2.989, 6.188, 19.554], [11.101, 0.464, 20.85], [2.958, 10.028, 13.761], [3.956, 6.702, 12.19], [4.366, 5.955, 16.075], [7.045, 4.599, 19.826]]}, "run_times": ["melt and quench of 2 cells with the learned potential PET-MAD, 64 runs (174 atoms): 2,580 to 5,944 s each on 4 vCPUs (AMD EPYC, Intel Xeon).", "r²SCAN relaxation, 127 runs (174 atoms): 127 to 1,290 s each on 16 vCPUs (AMD EPYC, Intel Xeon).", "HSE06 single point, 4 runs (174 atoms): 1,443 to 2,003 s each on 16 vCPUs (Intel Xeon)."]}